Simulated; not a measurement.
{"formula": "TaW2Se4S2", "space_group": "R3m", "property": "band gap", "method": {"name": "HSE06, without phonons or spin–orbit coupling", "program": "dft", "known_error": "In our tests HSE06 left no gap in two magnets that are measured to have one of about 1 eV or more."}, "notes": ["The calculation keeps the crystal's symmetry, so it could miss a gap that needs orbitals or charges to order, or atoms to pair.", "Spin–orbit coupling, which is left out, can open a gap in a partly filled 4d or 5d shell.", "An atomic sphere holds only a third to three quarters of a 4d or 5d ion's spin."], "caution": "The crystal's structure or ground state is in some doubt; see the notes after the results.", "values": {"band_gap_eV": 0.0, "sizes_of_the_largest_moments_within_atomic_spheres_μB": {"Ta": 0.38}}, "structure": {"cell": {"a": 3.311, "c": 57.522}, "sites": [["Ta", "3a", 0, 0, 0], ["W", "3a", 0, 0, 0.2238], ["W", "3a", 0, 0, 0.4438], ["Se", "3a", 0, 0, 0.0816], ["Se", "3a", 0, 0, 0.1393], ["Se", "3a", 0, 0, 0.5283], ["Se", "3a", 0, 0, 0.586], ["S", "3a", 0, 0, 0.3062], ["S", "3a", 0, 0, 0.3605]], "relaxed_in": "r²SCAN+rVV10", "starting_structure": "a calculated one from the Alexandria database"}, "ground_state": {"method": "r²SCAN+rVV10", "program": "dft", "energy_above_hull_meV_per_atom": 8, "band_gap_eV": 0.0, "band_gap_with_spin_orbit_eV": 0.0, "magnetic_order": "ferromagnetic", "kind_of_order_is_decided_in_this_method": false}, "notes_on_the_results": {"notes": ["Neither spin has a gap at the Fermi level in HSE06.", "The remaining notes are on the crystal's structure and ground state.", "The crystal's relaxation moved far from the starting structure.", "The crystal's relaxation began in space group P3m1 with 9 atoms in the primitive cell, and didn't keep that symmetry.", "The magnetic order is undecided, since the lowest states are too close to rank with confidence. DFT often gives a metal weak moments that the real one lacks, so this one's may not be real."]}, "run_times": {"this_property": ["HSE06 single point with band energies (9 atoms, 100 k-points, bands at 7 k-points, spin-polarised): 1.9 min on 16 vCPUs (AMD EPYC).", "PBEsol+U single point, 2 runs (9 atoms, 25 k-points, spin-polarised): 29 to 45 s each on 4 vCPUs (AMD EPYC).", "HSE06 single point (9 atoms, 100 k-points, spin-polarised): 46 s on 16 vCPUs (AMD EPYC).", "Together these used 47 vCPU-minutes."]}}